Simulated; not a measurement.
{"material": "amorphous SiO₂/largely crystalline HfO₂ with an oxide layer of 75% Ge and 25% Pm", "family": "dipole layers between amorphous silica and largely crystalline hafnia", "design": {"dopant": "Ge", "codopant": "Pm", "share": 25}, "added_cations_1e14_per_cm2": {"Ge": 5.44, "Pm": 1.81}, "method": "Learned potentials made this structure. NEP89 quenched the two films, and PET-MAD relaxed them, and then, with every mass set to 25 u, melted the middle of the stack at 5000 K, held it at 3200 K for 4.5 ps, cooled it to 1400 K in 9 ps and then to 100 K, and relaxed it. r²SCAN in our DFT code at 500 eV (PAW, Γ point, dipole correction) then relaxed it for up to 12 steps, towards 0.12 eV/Å. Atoms tagged 0 stayed where the potentials put them, and those tagged 2 moved as one body. The undoped stacks' and crystalline oxides' values were calculated beforehand in our DFT code, with the same PAW files. A threshold shift is the vacuum step of a blank, which is the same stack with a layer of HfO₂, less this stack's. The learned potential is poor for open 4f shells, so it melted La in place of Pm, and only the DFT relaxation tells the two apart. There Pm is trivalent, with its 4f electrons held in the core, so their levels are left out of the gap.", "check_against_measurements": "This method missed its check: for six elements, differences between mean shifts were 0.32 V off, where 0.25 was allowed and predicting no change gives 0.44. That supports a large change's direction, and not its size. The other quantities are unchecked. No measured shift was compared for Ge. No measured shift was compared for Pm.", "limits": "There is no silicon channel, gate metal or fixed charge, and the layer was put at the interface by hand. The potentials have no explicit long-range electrostatics. PET-MAD's energies favour large dipoles more than r²SCAN's do, so it probably exaggerates differences between layers. The slab's free faces can set its gap. The melt's height is fixed by an assumed volume for each oxide, which the added thickness mostly repeats.", "note": "This is one small glass. Its step scatters from glass to glass by 0.6 to 1.2 V, depending on the layer, so only the mean of many is a prediction. A state's shares are as our DFT code divides it among the atoms, and another division would give other shares.", "caution": "Some of these results are doubtful; see the notes after them.", "zero_of_the_shifts": "The blank only adds HfO₂ to HfO₂, which should shift nothing, yet its vacuum step lies 0.26 ± 0.05 V from that of the stack with no layer, for an unknown cause. So the zero of these shifts is unsure by about that much, and those from the blank were mostly more negative than the measured ones. This layer's mean shift is negative from the blank and positive from the stack with no layer, so the calculation doesn't show which way it moves a threshold.", "threshold_shift_of_all_cells_V": {"mean": -0.128, "standard_error": 0.075, "cells": 126, "mean_from_the_stack_with_no_layer": 0.147}, "r2SCAN": {"vacuum_step_hafnia_less_silica_eV": -1.119, "slab_gap_eV": 3.969, "highest_filled_state_shares": {"Si": 0.02, "O": 0.95, "Hf": 0.0, "Ge": 0.01, "Pm": 0.02}, "lowest_empty_state_shares": {"Si": 0.01, "O": 0.59, "Hf": 0.13, "Ge": 0.26, "Pm": 0.01}, "threshold_shift_V": -0.407, "largest_force_left_eV_per_angstrom": 0.099, "dopants": {"Ge": {"effective_coordination_number": 4.19, "oxygen_bond_angstrom": 1.781, "share_of_its_oxygens_on_Si": 0.32, "share_of_its_oxygens_on_Hf": 0.5}, "Pm": {"effective_coordination_number": 4.25, "oxygen_bond_angstrom": 2.298, "share_of_its_oxygens_on_Si": 0.5, "share_of_its_oxygens_on_Hf": 0.38}}, "Si_O_Si_bridges": 42, "oxygens_on_one_Si": 12, "O_O_bonds": 0}, "structure_from_the_learned_potentials": {"cell_angstrom": [10.5, 10.5, 29.0], "elements": "Si Si O O Si O Si O Si Si O O O O O O Si O O Si O O Si O O O O O Si O O O O Si O O Si Si O O Si O Si Si O O Si Si O O O O O O Si O O O O O O O Si O O Si O Si Si O O Si O O O Hf Hf O Hf Hf O Hf Hf O O O O O O Hf O O O O O O O O O Hf Hf O O O Hf Hf O O O Hf O O O O Hf O Hf O O Hf Hf O Hf Hf Hf Hf O O O O O Hf O Hf O O O O O Hf O O O Hf O O Ge O Pm O O O Ge O O O Pm O O Ge O Ge O O O Ge Ge", "tags": "10101111000111100010000110110000000110011110001110101001110001100001000111221222111212212211122122212112111212222121112212112121112222112121112211111111111111111111111", "positions_angstrom": [[0.563, 3.927, 11.692], [3.743, 7.962, 6.05], [9.494, 7.265, 12.776], [6.683, 7.696, 7.944], [9.146, 6.131, 11.722], [1.237, 7.78, 9.409], [5.796, 8.46, 11.182], [2.741, 5.646, 9.094], [7.82, 4.75, 7.102], [2.595, 2.684, 7.379], [5.491, 1.182, 6.216], [0.556, 9.784, 12.598], [7.598, 5.636, 11.78], [4.547, 1.493, 10.608], [5.772, 9.736, 10.178], [7.615, 5.301, 8.621], [2.109, 6.927, 8.359], [10.08, 1.79, 8.215], [6.09, 7.079, 10.289], [6.416, 6.373, 8.829], [4.412, 10.348, 8.178], [3.906, 3.559, 7.698], [4.159, 0.345, 6.642], [2.226, 3.225, 15.348], [6.828, 0.872, 13.501], [9.396, 4.462, 6.939], [3.604, 3.164, 12.606], [4.403, 8.206, 11.981], [6.806, 7.455, 6.333], [1.114, 6.364, 7.227], [6.284, 1.548, 8.712], [2.072, 2.208, 8.815], [2.573, 7.153, 5.197], [4.028, 4.717, 8.819], [5.128, 5.672, 8.166], [0.126, 3.278, 10.278], [10.103, 7.918, 9.45], [6.64, 1.864, 7.147], [7.368, 5.939, 6.077], [1.774, 4.926, 11.495], [10.181, 10.333, 11.348], [0.857, 2.797, 12.847], [7.834, 10.178, 12.918], [9.496, 8.738, 6.405], [3.752, 9.564, 5.749], [1.523, 3.654, 6.706], [4.611, 2.943, 11.337], [0.596, 1.998, 9.44], [4.368, 4.138, 10.274], [0.493, 5.216, 5.01], [6.055, 3.392, 11.944], [6.892, 3.44, 6.87], [0.654, 0.772, 10.472], [9.544, 8.254, 7.966], [1.056, 6.641, 5.635], [9.818, 4.761, 12.225], [9.501, 6.599, 10.196], [9.703, 9.149, 10.368], [3.296, 7.754, 7.614], [2.926, 1.389, 6.488], [8.011, 1.134, 6.749], [8.766, 0.482, 11.816], [5.211, 6.023, 14.944], [10.473, 7.84, 5.452], [5.292, 7.533, 5.717], [9.605, 1.288, 6.721], [10.063, 10.273, 6.34], [5.232, 0.532, 9.431], [0.107, 3.94, 6.002], [7.954, 8.522, 5.862], [10.096, 2.412, 5.613], [6.754, 4.657, 12.703], [3.481, 2.635, 20.021], [8.399, 6.501, 19.296], [1.976, 3.926, 22.174], [8.695, 0.425, 23.555], [7.464, 0.117, 19.881], [4.694, 7.431, 21.98], [3.448, 0.427, 23.565], [6.109, 2.176, 22.455], [2.632, 9.075, 16.493], [8.456, 2.437, 17.792], [5.153, 3.801, 19.718], [9.946, 3.929, 21.969], [3.393, 5.316, 20.182], [9.945, 0.428, 21.973], [4.744, 2.18, 23.931], [5.865, 9.461, 20.374], [4.694, 0.431, 21.977], [0.862, 5.677, 22.455], [3.181, 8.068, 18.717], [5.728, 7.456, 18.215], [6.025, 1.942, 20.289], [9.943, 7.428, 21.97], [1.975, 7.429, 22.175], [0.691, 5.659, 20.277], [9.993, 2.18, 23.929], [7.553, 9.178, 23.979], [7.552, 5.673, 23.984], [5.709, 1.063, 16.738], [6.109, 9.177, 22.457], [5.665, 5.687, 13.393], [7.262, 3.874, 18.402], [2.302, 2.177, 23.99], [9.977, 7.427, 19.879], [4.212, 3.99, 16.534], [10.161, 3.111, 17.034], [2.303, 9.178, 23.99], [0.818, 9.013, 20.384], [3.447, 7.427, 23.567], [7.224, 0.427, 22.164], [4.694, 3.934, 21.98], [1.974, 0.427, 22.177], [4.813, 10.35, 18.164], [0.862, 2.177, 22.459], [4.754, 2.478, 17.806], [7.091, 5.902, 17.971], [10.484, 8.271, 15.425], [9.994, 9.173, 23.93], [8.698, 7.424, 23.556], [1.862, 4.03, 19.832], [7.551, 2.175, 23.978], [4.158, 0.699, 19.886], [4.456, 6.946, 19.856], [0.861, 9.176, 22.458], [4.542, 8.654, 17.039], [7.225, 3.927, 22.165], [5.105, 10.061, 15.652], [3.731, 5.316, 14.991], [0.918, 2.278, 20.318], [7.221, 7.425, 22.171], [3.447, 3.927, 23.566], [9.993, 5.674, 23.926], [8.697, 3.924, 23.554], [6.001, 5.634, 20.305], [2.213, 4.106, 17.753], [4.744, 5.678, 23.941], [8.825, 9.524, 13.986], [2.301, 5.678, 23.986], [0.223, 0.392, 19.766], [8.887, 9.318, 19.832], [4.781, 5.047, 18.132], [4.746, 9.18, 23.936], [6.107, 5.675, 22.462], [7.576, 3.837, 13.852], [6.044, 5.18, 16.032], [1.75, 9.144, 18.052], [0.461, 7.573, 18.001], [3.372, 9.354, 13.954], [0.612, 5.574, 15.851], [4.963, 7.572, 15.263], [5.222, 2.557, 15.193], [6.847, 2.365, 14.417], [1.691, 7.729, 13.504], [9.003, 1.556, 19.502], [8.518, 6.441, 16.652], [3.068, 6.21, 12.591], [7.573, 1.952, 15.962], [7.263, 0.672, 17.969], [1.013, 4.0, 16.446], [2.403, 0.071, 19.253], [10.378, 8.489, 13.676], [0.358, 10.256, 17.9], [2.726, 0.894, 13.995], [6.916, 8.974, 12.267], [10.172, 6.956, 16.476], [2.348, 2.493, 13.678]]}, "structure_after_r2SCAN": {"cell_angstrom": [10.5, 10.5, 29.0], "elements": "Si Si O O Si O Si O Si Si O O O O O O Si O O Si O O Si O O O O O Si O O O O Si O O Si Si O O Si O Si Si O O Si Si O O O O O O Si O O O O O O O Si O O Si O Si Si O O Si O O O Hf Hf O Hf Hf O Hf Hf O O O O O O Hf O O O O O O O O O Hf Hf O O O Hf Hf O O O Hf O O O O Hf O Hf O O Hf Hf O Hf Hf Hf Hf O O O O O Hf O Hf O O O O O Hf O O O Hf O O Ge O Pm O O O Ge O O O Pm O O Ge O Ge O O O Ge Ge", "tags": "10101111000111100010000110110000000110011110001110101001110001100001000111221222111212212211122122212112111212222121112212112121112222112121112211111111111111111111111", "positions_angstrom": [[0.764, 3.782, 11.731], [3.743, 7.962, 6.05], [9.606, 7.129, 12.631], [6.683, 7.696, 7.944], [9.34, 5.949, 11.608], [1.279, 7.847, 9.369], [5.88, 8.381, 11.217], [2.737, 5.638, 9.091], [7.82, 4.75, 7.102], [2.595, 2.684, 7.379], [5.491, 1.182, 6.216], [0.736, 9.532, 12.504], [7.816, 5.384, 11.564], [4.504, 1.446, 10.524], [5.743, 9.684, 10.234], [7.615, 5.301, 8.621], [2.109, 6.927, 8.359], [10.08, 1.79, 8.215], [6.157, 7.023, 10.306], [6.416, 6.373, 8.829], [4.412, 10.348, 8.178], [3.906, 3.559, 7.698], [4.159, 0.345, 6.642], [2.625, 2.736, 15.227], [7.019, 0.589, 13.507], [9.396, 4.462, 6.939], [3.862, 3.1, 12.582], [4.558, 8.012, 12.098], [6.806, 7.455, 6.333], [1.114, 6.364, 7.227], [6.284, 1.548, 8.712], [2.072, 2.208, 8.815], [2.573, 7.153, 5.197], [4.028, 4.717, 8.819], [5.128, 5.672, 8.166], [0.186, 3.124, 10.369], [10.143, 7.852, 9.419], [6.64, 1.864, 7.147], [7.368, 5.939, 6.077], [1.992, 4.753, 11.499], [10.324, 10.161, 11.323], [1.099, 2.62, 12.845], [8.055, 9.955, 12.905], [9.496, 8.738, 6.405], [3.752, 9.564, 5.749], [1.523, 3.654, 6.706], [4.741, 2.874, 11.227], [0.619, 1.898, 9.442], [4.44, 4.137, 10.258], [0.493, 5.216, 5.01], [6.274, 3.166, 11.662], [6.892, 3.44, 6.87], [0.731, 0.591, 10.367], [9.544, 8.254, 7.966], [1.056, 6.641, 5.635], [10.056, 4.668, 12.273], [9.696, 6.434, 10.085], [9.677, 9.014, 10.391], [3.296, 7.754, 7.614], [2.926, 1.389, 6.488], [8.011, 1.134, 6.749], [8.972, 0.366, 11.88], [5.534, 5.626, 14.798], [10.473, 7.84, 5.452], [5.292, 7.533, 5.717], [9.605, 1.288, 6.721], [10.063, 10.273, 6.34], [5.255, 0.478, 9.425], [0.107, 3.94, 6.002], [7.954, 8.522, 5.862], [10.096, 2.412, 5.613], [6.991, 4.377, 12.47], [3.926, 1.882, 19.776], [8.835, 5.832, 19.096], [2.454, 3.15, 21.95], [9.174, -0.352, 23.332], [7.797, -0.637, 19.492], [5.172, 6.654, 21.756], [3.927, -0.349, 23.341], [6.588, 1.4, 22.231], [3.044, 8.516, 16.334], [8.882, 1.853, 17.65], [5.612, 3.086, 19.492], [10.425, 3.153, 21.745], [3.841, 4.542, 20.011], [10.424, -0.348, 21.749], [5.223, 1.404, 23.708], [6.295, 8.676, 20.16], [5.173, -0.346, 21.753], [1.341, 4.901, 22.231], [3.644, 7.376, 18.472], [6.197, 6.88, 17.993], [6.458, 1.183, 20.049], [10.422, 6.652, 21.746], [2.453, 6.653, 21.951], [1.131, 4.916, 20.053], [10.471, 1.403, 23.705], [8.031, 8.402, 23.755], [8.031, 4.896, 23.76], [6.126, 0.615, 16.512], [6.588, 8.401, 22.233], [5.881, 5.346, 13.211], [7.64, 3.239, 18.274], [2.78, 1.401, 23.767], [10.446, 6.675, 19.67], [4.557, 3.548, 16.369], [10.604, 2.584, 16.975], [2.782, 8.401, 23.766], [1.243, 8.272, 20.151], [3.926, 6.651, 23.343], [7.703, -0.35, 21.94], [5.173, 3.158, 21.756], [2.453, -0.349, 21.953], [5.386, 9.846, 18.028], [1.34, 1.4, 22.235], [5.202, 2.033, 17.575], [7.492, 5.279, 17.793], [10.63, 7.812, 15.317], [10.472, 8.397, 23.706], [9.177, 6.647, 23.332], [2.304, 3.28, 19.643], [8.03, 1.398, 23.754], [4.549, -0.041, 19.757], [4.902, 6.174, 19.578], [1.339, 8.4, 22.234], [4.979, 8.146, 16.906], [7.703, 3.151, 21.941], [5.324, 9.665, 15.504], [4.021, 4.995, 14.905], [1.354, 1.508, 20.091], [7.7, 6.649, 21.948], [3.926, 3.15, 23.342], [10.472, 4.898, 23.702], [9.176, 3.148, 23.33], [6.469, 4.918, 20.101], [2.636, 3.585, 17.589], [5.223, 4.902, 23.717], [9.051, 9.28, 13.959], [2.78, 4.901, 23.762], [0.548, -0.342, 19.56], [9.299, 8.637, 19.59], [5.215, 4.552, 18.004], [5.225, 8.403, 23.712], [6.586, 4.898, 22.239], [7.837, 3.554, 13.596], [6.374, 4.716, 15.825], [2.152, 8.46, 17.886], [0.902, 6.894, 17.782], [3.562, 9.058, 13.994], [0.992, 5.03, 15.62], [5.37, 7.179, 15.121], [5.508, 2.199, 15.02], [7.142, 2.136, 14.297], [1.904, 7.48, 13.452], [9.35, 0.842, 19.323], [8.914, 5.78, 16.459], [3.296, 5.946, 12.669], [7.919, 1.721, 15.81], [7.768, 0.06, 17.579], [1.404, 3.496, 16.307], [2.843, -0.696, 19.043], [10.584, 8.223, 13.587], [0.76, 9.573, 17.694], [3.069, 0.569, 13.534], [7.106, 8.82, 12.192], [10.524, 6.39, 16.258], [2.65, 2.185, 13.501]]}, "notes_on_the_results": {"known_limit": "Where our DFT code holds a lanthanide's 4f shell in the core, it uses pslibrary's PAW files with an added f projector. That projector was set by agreement with VASP, so a repeat in VASP isn't wholly independent. "}, "run_times": ["melt and quench of 2 cells with the learned potential PET-MAD, 64 runs (167 atoms): 2,065 to 4,726 s each on 4 vCPUs (AMD EPYC, Intel Xeon).", "r²SCAN relaxation in our DFT code, 127 runs (167 atoms): 105 to 1,175 s each on 16 vCPUs (AMD EPYC, Intel Xeon).", "HSE06 single point in our DFT code, 4 runs (167 atoms): 451 to 855 s each on 16 vCPUs (AMD EPYC)."]}